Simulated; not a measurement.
{"formula": "Zn(HSeO3)2", "space_group": "P2_1/c", "property": "orbital make-up of the electronic states", "method": {"name": "r²SCAN, with Löwdin's projections of the states", "program": "our DFT code", "known_error": "In our tests on 61 crystals, our DFT code and VASP agreed within 0.05 eV on a centre and 1 point on a share nine times in ten, but another choice of orbitals often changes a share by 10 to 60% of itself, and typically moves a centre by 0.1 eV, or by 0.3 for an early metal's d and 0.7 for a metal's p."}, "notes": ["Our DFT code projects the states on free atoms' orbitals, made orthogonal by Löwdin's method, and our own script averages over energy, so counts and shares are approximate.", "A shell's centre is the mean energy of the middle 80% of its filled states, over all its element's atoms, and its marks are the means around their 10% and 90% points. Its count includes its share of the bonds, so a formally empty shell has one too.", "In our tests against measurement (in arXiv:1505.05245 and arXiv:2007.11150), r²SCAN put the d states of Zn and Cd 1.6 to 3.2 eV too high.", "Energies are from the valence-band top, and states are counted down to −12 eV, or −17 for Zn 3d. A shell may have gaps between its marks, so its centre is a mean and needn't be a level. Weight in a distant band can pull a mark far out, and the centre too.", "The shares of the highest filled and the lowest empty state are means over any states that are degenerate with them. Those within 0.3 eV can differ, since a flatter band nearby can outweigh that state.", "The rest of the states lies in shells that aren't named, such as most elements' outer s, or in no orbital, as between the atoms. Most metals' empty p shells aren't projected on, so their neighbours' counts and shares take in part of that weight.", "These states are calculated without spin–orbit coupling, which would split Se 4p.", "The remaining notes are on the crystal's structure and ground state.", "The gap in r²SCAN is typically 20 to 30% too narrow, by our tests."], "caution": "Some of these results are doubtful; see the notes after them.", "structure": {"cell": {"a": 5.568, "b": 5.313, "c": 10.403, "beta": 120.66}, "sites": [["Zn", "2a", 0, 0, 0], ["H", "4e", 0.301, 0.034, 0.5327], ["Se", "4e", 0.3195, 0.6878, 0.3335], ["O", "4e", 0.1626, 0.5651, 0.7237], ["O", "4e", 0.2669, 0.742, 0.4784], ["O", "4e", 0.3202, 0.2088, 0.5742]], "relaxed_in": "r²SCAN", "starting_structure": "a guess, made by putting other elements into another crystal's structure, and relaxing or resizing it with learned potentials"}, "values": {"filled_shells": {"Zn 3d": {"electrons_per_atom": 9.9, "centre_eV": -3.84, "lower_mark_eV": -5.2, "upper_mark_eV": -1.9}, "H 1s": {"electrons_per_atom": 0.4, "centre_eV": -6.63, "lower_mark_eV": -11.1, "upper_mark_eV": -2.2}, "Se 4p": {"electrons_per_atom": 2.1, "centre_eV": -4.61, "lower_mark_eV": -7.3, "upper_mark_eV": -1.1}, "O 2p": {"electrons_per_atom": 5.0, "centre_eV": -2.87, "lower_mark_eV": -7.0, "upper_mark_eV": -0.5}}, "shares_within_0.3_eV_of_the_valence_band_top_percent": {"O 2p": 78, "Zn 3d": 9, "Se 4p": 6, "the rest": 8}, "shares_within_0.3_eV_of_the_conduction_band_bottom_percent": {"Se 4p": 55, "O 2p": 22, "H 1s": 3, "the rest": 20}, "shares_of_the_highest_filled_state_percent": {"O 2p": 78, "Zn 3d": 18, "Se 4p": 2, "the rest": 3}, "shares_of_the_lowest_empty_state_percent": {"Se 4p": 55, "O 2p": 22, "H 1s": 4, "the rest": 19}}, "ground_state": {"method": "r²SCAN", "program": "our DFT code", "energy_above_hull_meV_per_atom": 0, "magnetic_order": "none"}, "notes_on_the_results": {"notes": ["What a shell has below the lowest energy that is counted, as in the 2s bands of N, O and F, is left out, so its count can be short. That limit may run through a band here, so the marks and centres of H 1s may depend on it."]}, "run_times": {"this_property": ["Our DFT code, r²SCAN single point with density of states (22 atoms, 75 k-points, 770-point k-mesh for the density of states): 30 s on 16 vCPUs (Intel Xeon)."]}}